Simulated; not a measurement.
{"formula": "YNi2Sb2", "space_group": "P4/nmm", "property": "relaxed structure and formation energy", "method": {"name": "r²SCAN", "program": "dft", "known_error": "On compounds other than oxides and halides in our tests, it missed measured formation enthalpies by 0.06 eV per atom and volumes by 1.6% on average. Its competing phases and elements may have used any of our builds. Put on one zero, their energies agreed within 0.13 meV per atom in nine of ten, but about one magnetic run in fifty ended in another state."}, "notes": ["A learned potential took the relaxation's first steps, and DFT finished it. No distortion of lower symmetry was looked for, except any that an order of spins or orbitals brings, so the crystal may be unstable against one.", "The values with spin–orbit coupling rest on a further run, with no atom moved. All the others leave it out.", "The hull is built from a list of measured and predicted phases of these elements, in the same method. Most of those were relaxed by a learned potential and then loosely by DFT, which in a few left the potential's cell as it was.", "In our tests the cohesive energies of 22 transition metals missed by 0.4 eV per atom on average, and a compound carries its elements' errors in proportion.", "The states at the Fermi level are averaged over about 0.1 eV.", "A label such as Ni1 counts that element's sites, in the structure's order.", "The formation energy is relative to hcp Y (ferromagnetic in r²SCAN, unlike the real metal; the moments lower that metal by about 40 meV per Y atom), ferromagnetic fcc Ni and rhombohedral Sb."], "caution": "Some of these results are doubtful; see the notes after them.", "values": {"formation_energy_eV_per_atom": -0.603, "energy_above_hull_meV_per_atom": 93, "cohesive_energy_eV_per_atom": 4.31, "band_gap_eV": 0.0, "states_at_fermi_level_per_eV_per_atom": 0.39, "unenhanced_sommerfeld_coefficient_mJ_per_K2_per_mol_of_atoms": 0.93, "density_g_per_cm3": 7.79, "volume_Å3_per_atom": 19.19, "magnetic_order": "none", "formation_energy_with_spin_orbit_eV_per_atom": -0.6, "band_gap_with_spin_orbit_eV": 0.0, "states_at_fermi_level_with_spin_orbit_per_eV_per_atom": 0.39, "dimensions_of_bonding": 3, "is_polar": false, "nearest_neighbours_Å": {"Ni–Sb": 2.46, "Y–Ni": 3.2}, "neighbours": {"Y": "8 Ni (4 at 3.20 and 4 at 3.40 Å) and 8 Sb (4 at 3.29 and 4 at 3.43 Å) [1 more Sb at 3.59 Å]", "Ni1": "4 Sb at 2.53 Å, 4 Ni at 3.11 Å and 4 Y at 3.20 Å", "Ni2": "5 Sb (1 at 2.46 and 4 at 2.53 Å) and 4 Y at 3.40 Å", "Sb1": "4 Ni at 2.53 Å, 4 Sb at 3.11 Å and 4 Y at 3.43 Å [distorted cuboctahedron]", "Sb2": "5 Ni (1 at 2.46 and 4 at 2.53 Å) and 4 Y at 3.29 Å [1 more Y at 3.59 Å]"}, "lowest_mixture_of_other_formulas": [{"formula": "YNiSb", "space_group": "F-43m", "share_of_atoms": 0.6, "formation_energy_eV_per_atom": -0.99, "structure_is_from": "the Materials Project"}, {"formula": "NiSb", "space_group": "P6_3/mmc", "share_of_atoms": 0.4, "formation_energy_eV_per_atom": -0.255, "structure_is_from": "the Materials Project"}], "energy_above_that_mixture_meV_per_atom": 93}, "structure": {"origin_choice": 2, "cell": {"a": 4.396, "c": 9.929}, "sites": [["Y", "2c", 0.25, 0.25, 0.2346], ["Ni", "2a", 0.75, 0.25, 0], ["Ni", "2c", 0.25, 0.25, 0.6261], ["Sb", "2b", 0.75, 0.25, 0.5], ["Sb", "2c", 0.25, 0.25, 0.8733]], "relaxed_in": "r²SCAN", "before_relaxation": {"source": "a calculated one from the Open Quantum Materials Database", "space_group": "P4/nmm", "origin_choice": 2, "cell": {"a": 4.438, "c": 9.934}, "sites": [["Y", "2c", 0.25, 0.25, 0.2389], ["Ni", "2a", 0.75, 0.25, 0], ["Ni", "2c", 0.25, 0.25, 0.6266], ["Sb", "2b", 0.75, 0.25, 0.5], ["Sb", "2c", 0.25, 0.25, 0.8743]]}}, "notes_on_the_results": {"notes": ["Learned potentials relaxed some other structures of this formula and put them higher, and DFT didn't calculate them, so one may still be lower. The nearest is in space group I4/mmm, and is estimated to lie about 50 meV per atom higher.", "The relaxed crystal is itself among the listed phases, one built by analogy.", "No lower state came from starting with parallel or opposed spins."]}, "run_times": {"relaxation_and_ground_state": ["The learned potential PET-OMat, first guess at the structure, which DFT may not use (10 atoms): 10 s on 4 vCPUs (AMD EPYC).", "r²SCAN single point, 10 runs (10 atoms): from 8 s (192 k-points, light settings) to 35 s (192 k-points, spin-polarised, light settings) on 4 vCPUs (AMD EPYC), summing to 2.5 min.", "r²SCAN single point, 3 runs (20 atoms, spin-polarised, light settings): from 14 s (98 k-points) to 26 s (128 k-points) on 16 vCPUs, summing to 55 s.", "r²SCAN relaxation (10 atoms, 196 k-points, 5 steps): 18 s on 4 vCPUs (AMD EPYC).", "r²SCAN relaxation (10 atoms, 486 k-points, 5 steps): 14 s on 16 vCPUs (Intel Xeon).", "r²SCAN single point with band energies (10 atoms, 256 k-points, bands at 126 k-points): 11 s on 16 vCPUs (AMD EPYC).", "r²SCAN single point with density of states (10 atoms, 147 k-points, 1,176-point k-mesh for the density of states): 10 s on 16 vCPUs (Intel Xeon).", "r²SCAN+SOC single point with density of states (10 atoms, 147 k-points, 1,176-point k-mesh for the density of states): 22 s on 16 vCPUs (AMD EPYC).", "Together these used 42 vCPU-minutes."]}}